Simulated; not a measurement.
{"formula": "Ca8Ir2Pt", "space_group": "Cm", "property": "electric field gradients and quadrupole couplings", "method": {"name": "r²SCAN", "program": "dft", "known_error": "These runs use's own PAW data, which differ from the ground state's."}, "notes": ["The gradients are for atoms at rest. Vzz is the tensor's principal value of largest size. A coupling is the size of eQVzz/h, for the isotope's tabulated quadrupole moment Q (Stone, IAEA, INDC(NDS)-0833, 2021). A site's number counts its element's sites in the structure's order.", "Spin–orbit coupling is left out, which can move the gradients at and beside Ir and Pt. In our tests it moved some heavy elements' by next to nothing, and Bi's in Bi₂Se₃ by over half.", "We haven't compared a gradient at Pt with measurement, so the known error doesn't cover it."], "caution": "Some of these results are doubtful; see the notes after them.", "structure": {"cell": {"a": 8.684, "b": 12.777, "c": 5.992, "beta": 107.79}, "sites": [["Ca", "2a", 0, 0, 0], ["Ca", "2a", 0.2744, 0, 0.5994], ["Ca", "4b", 0.1286, 0.2795, 0.7899], ["Ca", "4b", 0.3373, 0.3662, 0.3735], ["Ca", "4b", 0.4333, 0.1355, 0.1876], ["Ir", "4b", 0.1413, 0.1849, 0.3021], ["Pt", "2a", 0.6299, 0, 0.9708]], "relaxed_in": "r²SCAN", "starting_structure": "a calculated one from the Alexandria database"}, "values": {"sites": {"Ca1": {"Vzz_1e21_V_per_m2": 1.73, "asymmetry": 0.76, "isotope": "43Ca", "quadrupole_coupling_size_MHz": 1.71, "highest_NQR_line_MHz": 0.344}, "Ca2": {"Vzz_1e21_V_per_m2": 2.65, "asymmetry": 0.3, "isotope": "43Ca", "quadrupole_coupling_size_MHz": 2.61, "highest_NQR_line_MHz": 0.555}, "Ca3": {"Vzz_1e21_V_per_m2": -2.7, "asymmetry": 0.98, "isotope": "43Ca", "quadrupole_coupling_size_MHz": 2.66, "highest_NQR_line_MHz": 0.511}, "Ca4": {"Vzz_1e21_V_per_m2": 1.85, "asymmetry": 0.72, "isotope": "43Ca", "quadrupole_coupling_size_MHz": 1.83, "highest_NQR_line_MHz": 0.371}, "Ca5": {"Vzz_1e21_V_per_m2": 3.5, "asymmetry": 0.6, "isotope": "43Ca", "quadrupole_coupling_size_MHz": 3.45, "highest_NQR_line_MHz": 0.712}, "Ir": {"Vzz_1e21_V_per_m2": -11.3, "asymmetry": 0.18, "Vzz_axis": "at 80° to its shortest bond (to Ca)", "isotope": "191Ir", "quadrupole_coupling_size_MHz": 224, "highest_NQR_line_MHz": 112}, "Pt": {"Vzz_1e21_V_per_m2": -8.58, "asymmetry": 0.92}}}, "ground_state": {"method": "r²SCAN", "program": "dft", "energy_above_hull_meV_per_atom": 77, "magnetic_order": "none"}, "notes_on_the_results": {"notes": ["By Löwdin's projections in the DFT code, Ir's d orbitals hold 8.41 electrons, and dxy + dx²−y² − (dxz + dyz)/2 − dz² is +0.01, with z along the axis of Vzz. These counts move charge from anions to cations, so they compare only between sites with like neighbours, and to about 0.03 electron. A positive imbalance makes Vzz more positive, but uneven p orbitals, which aren't counted, often outweigh it.", "The gradient at Pt is what is left of large parts that cancel.", "The gradient at Ir is less sure than the known error says.", "At Ca1, Ca2, Ca3, Ca4, Ca5 and Pt, a coarser mesh of k-points may change the gradient by up to a quarter, or by 0.04 × 10²¹ V/m² where it is small.", "Where the asymmetry is near 1, Vzz's sign and axis say little."]}, "run_times": {"this_property": ["r²SCAN single point with electric field gradients (11 atoms, 648 k-points): 4.9 min on 4 vCPUs (Intel Xeon).", "r²SCAN single point with electric field gradients on a coarser k-mesh as a check (11 atoms, 324 k-points): 2.7 min on 4 vCPUs (Intel Xeon).", "r²SCAN single point (11 atoms, 324 k-points): 19 s on 16 vCPUs (AMD EPYC).", "Together these used 35 vCPU-minutes."]}}